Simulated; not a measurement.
{"formula": "MnSiO3", "space_group": "C2/c", "property": "pair of antisites", "of": {"defect": "Mn and Si on each other's sites", "charge": 0}, "method": {"name": "r²SCAN+U (U = 1.7 eV on Mn) supercell, relaxed in a fixed cell", "program": "dft", "known_error": "It wasn't checked against measurement; in our tests larger cells changed it by up to 0.52 eV, and may change it by more where the two atoms aren't neighbours or leave their sites."}, "notes": ["Two nearby atoms of unlike elements, from among Mn and Si, were exchanged in an antiferromagnetic supercell of 120 atoms that repeats every 10.7 Å, and all atoms were relaxed in the fixed cell.", "Only the neutral defect was calculated, though in a crystal with a gap a charged one may cost less.", "An element's sites are numbered in the order in which the structure lists them.", "The remaining notes are on the crystal's structure and ground state.", "In our tests on oxides of divalent Mn or Ni, the gap in r²SCAN with a U was mostly too narrow, by up to 1.8 eV.", "r²SCAN+U can choose the wrong magnetic order, or give one to a crystal that really has none."], "caution": "Some of these results are doubtful; see the notes after them.", "structure": {"cell": {"a": 9.917, "b": 9.253, "c": 5.362, "beta": 109.28}, "sites": [["Mn", "4e", 0, 0.1018, 0.25], ["Mn", "4e", 0, 0.742, 0.25], ["Si", "8f", 0.2022, 0.4142, 0.2308], ["O", "8f", 0.1245, 0.0892, 0.661], ["O", "8f", 0.1258, 0.2611, 0.1393], ["O", "8f", 0.1477, 0.4832, 0.4637]], "relaxed_in": "r²SCAN+U (U = 1.7 eV on Mn)", "starting_structure": "a calculated one from the Materials Project"}, "values": {"energy_to_exchange_two_nearby_atoms_eV": 2.26}, "ground_state": {"method": "r²SCAN+U", "program": "dft", "energy_above_hull_meV_per_atom": 5, "magnetic_order": "antiferromagnetic"}, "notes_on_the_results": {"notes": ["The cheapest pair is Mn2–Si (3.06 Å), whose exchange takes 2.26 eV.", "The mean distance to the atoms that were nearest to each site goes from 2.09 to 1.64 Å with Si on Mn2's site (4 O) and from 1.63 to 2.02 Å with Mn on Si's site (4 O). The distances that shorten by 0.4 Å or more, to under 3.6 Å, are 2 O–Si from 2.05 to 1.60 Å, 2 O–Si from 2.14 to 1.68 Å, 2 Mn–O from 3.21 to 2.12 Å, 1 Mn–Mn from 3.66 to 3.09 Å, 1 Mn–O from 3.21 to 2.55 Å, 2 Mn–O from 3.21 to 2.74 Å and 17 more, which may include new bonds. In all, 1 Si, 1 Mn and 2 O move by 0.6 to 0.9 Å.", "The exchanged atoms' moments: Mn +3.9 μB, against +4.1 on its own site. Each is counted in a sphere whose size follows the atom's shortest bond, so part of a change can come from that. The crystal's gap in r²SCAN+U is 3.22 eV, and the swap leaves 2.0 electrons in it, about 0.5 eV above the valence band. Further filled levels lie up to about 0.3 eV above the valence band.", "With a U, electrons can settle in several states. Those beside the swap weren't fully searched, and no start moved an electron between atoms, so a lower state may have been missed.", "The swap is set against the supercell relaxed without it, which lies 0.06 eV under the undistorted crystal. A learned potential (PET-OMat) finds the crystal itself ready to distort, as DFT does, so DFT started from the undistorted crystal. Other minima weren't looked for, and one may be lower. Also relaxed: Mn2–Si (3.33 Å), 0.60 eV higher; Mn1–Si (3.54 Å), 0.69 eV higher; Mn1–Si (3.33 Å), 0.85 eV higher; Mn1–Si (3.40 Å), 1.03 eV higher.", "The remaining notes are on the crystal's structure and ground state.", "The crystal lies 5 meV per atom above another structure of this formula, a measured one (COD 1544673) in space group P-1."]}, "run_times": {"this_property": ["The learned potential PET-OMat, relaxations of a supercell with an antisite pair (120 atoms, 5 defect positions): 3.2 min on 16 vCPUs (AMD EPYC).", "r²SCAN+U relaxation in a fixed cell, 6 runs (120 atoms, 4 k-points, spin-polarised): from 92 s (7 steps) to 4.9 min (17 steps) on 16 vCPUs (AMD EPYC), summing to 23 min.", "r²SCAN+U single point, 7 runs (120 atoms, spin-polarised): from 43 s (4 k-points) to 3.5 min (12 k-points) on 16 vCPUs, summing to 11 min.", "r²SCAN+U single point, 2 runs (20 atoms, spin-polarised): 14 s (24 k-points) and 32 s (72 k-points) on 4 vCPUs (AMD EPYC 9R45).", "Together these used 9.9 vCPU-hours.", "Its runs, timed or not, include those on the perfect crystal."]}}